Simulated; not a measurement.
{"formula": "Ti3As", "space_group": "P4_2/n", "property": "relaxed structure and formation energy", "method": {"name": "r²SCAN", "program": "dft", "known_error": "On compounds other than oxides and halides in our tests, it missed measured formation enthalpies by 0.06 eV per atom and volumes by 1.6% on average. Its competing phases and elements may have used any of our builds. Put on one zero, their energies agreed within 0.13 meV per atom in nine of ten, but about one magnetic run in fifty ended in another state."}, "notes": ["A learned potential took the relaxation's first steps, and DFT finished it. No distortion of lower symmetry was looked for, except any that an order of spins or orbitals brings, so the crystal may be unstable against one.", "The hull is built from a list of measured and predicted phases of these elements, in the same method. Most of those were relaxed by a learned potential and then loosely by DFT, which in a few left the potential's cell as it was.", "In our tests the cohesive energies of 22 transition metals missed by 0.4 eV per atom on average, and a compound carries its elements' errors in proportion.", "The states at the Fermi level are averaged over about 0.1 eV.", "A label such as Ti1 counts that element's sites, in the structure's order.", "The formation energy is relative to ω-Ti (lower in r²SCAN than its usual form) and black As (not its usual form)."], "caution": "Some of these results are doubtful; see the notes after them.", "values": {"formation_energy_eV_per_atom": -0.739, "energy_above_hull_meV_per_atom": 0, "cohesive_energy_eV_per_atom": 4.97, "band_gap_eV": 0.0, "states_at_fermi_level_per_eV_per_atom": 0.6, "unenhanced_sommerfeld_coefficient_mJ_per_K2_per_mol_of_atoms": 1.4, "density_g_per_cm3": 5.53, "volume_Å3_per_atom": 16.4, "magnetic_order": "antiferromagnetic", "kind_of_order_is_decided_in_this_method": true, "net_moment_μB_per_formula_unit": 0.0, "dimensions_of_bonding": 3, "is_polar": false, "nearest_neighbours_Å": {"Ti–As": 2.55}, "neighbours": {"Ti1": "3 As (1 at 2.55, 1 at 2.65 and 1 at 2.69 Å) and 10 Ti at 2.83 to 3.21 Å", "Ti2": "4 As at 2.61 to 2.64 Å and 8 Ti at 2.83 to 3.15 Å", "Ti3": "2 As at 2.58 and 2.63 Å and 12 Ti at 2.71 to 3.21 Å", "As": "9 Ti at 2.55 to 2.69 Å"}, "lowest_mixture_of_other_formulas": [{"formula": "Ti2As", "space_group": "Pnma", "share_of_atoms": 0.75, "formation_energy_eV_per_atom": -0.938, "structure_is_from": "OQMD"}, {"formula": "Ti", "share_of_atoms": 0.25}], "energy_above_that_mixture_meV_per_atom": -36}, "structure": {"origin_choice": 2, "cell": {"a": 10.135, "c": 5.109}, "sites": [["Ti", "8g", 0.0345, 0.5681, 0.2438], ["Ti", "8g", 0.1066, 0.2219, 0.0367], ["Ti", "8g", 0.145, 0.6675, 0.7123], ["As", "8g", 0.0449, 0.2087, 0.5383]], "relaxed_in": "r²SCAN", "before_relaxation": {"source": "a calculated one from the Materials Project", "space_group": "P4_2/n", "origin_choice": 2, "cell": {"a": 10.14, "c": 5.099}, "sites": [["Ti", "8g", 0.0344, 0.5676, 0.2449], ["Ti", "8g", 0.1069, 0.2222, 0.037], ["Ti", "8g", 0.1454, 0.6684, 0.7141], ["As", "8g", 0.0444, 0.209, 0.5385]]}}, "notes_on_the_results": {"notes": ["Through its 3 As, Ti1 shares edges with 3 Ti, and corners with 18 Ti (Ti–As–Ti 65 to 136°). Through its 4 As, Ti2 shares edges with 7 Ti, and corners with 18 Ti (Ti–As–Ti 66 to 152°). Through its 2 As, Ti3 shares corners with 16 Ti (Ti–As–Ti 65 to 145°).", "Another structure of this formula, one built by analogy with a form of Hf₃As, in space group C2/c, lies 1 meV per atom above the crystal, which counts as a tie, and has nearly the same volume.", "The relaxed crystal is itself among the listed phases, one from the Materials Project, and the Materials Project or the COD lists a sample in its space group.", "Only some starts reach its moments, and DFT often gives such a metal moments that the real one lacks, so this one's may not be real."]}, "run_times": {"relaxation_and_ground_state": ["The learned potential PET-MAD, first guess at the structure, which DFT may not use (32 atoms): 15 s on 4 vCPUs (AMD EPYC).", "r²SCAN single point, 18 runs: from 13 s (32 atoms, 72 k-points, light settings) to 2.5 min (64 atoms, 36 k-points, spin-polarised, light settings) on 16 vCPUs, summing to 16 min.", "r²SCAN relaxation, 3 runs (32 atoms, 5 steps): from 26 s (72 k-points) to 3.5 min (180 k-points, spin-polarised) on 16 vCPUs (AMD EPYC), summing to 4.6 min.", "r²SCAN single point, 2 runs (32 atoms, 72 k-points, spin-polarised, light settings): 6.6 to 12 min each on 16 vCPUs (AMD EPYC).", "r²SCAN single point with band energies (32 atoms, 180 k-points, bands at 153 k-points, spin-polarised): 3.9 min on 16 vCPUs (AMD EPYC).", "Together these used 11 vCPU-hours."]}}